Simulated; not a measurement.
{"formula": "MnPtSe4", "space_group": "P2/m", "property": "one free layer's structure and bands, and the energy to peel it off the crystal", "method": {"name": "r²SCAN+rVV10, with HSE06 for the gap that is marked so", "program": "dft", "known_error": "Layers with moments or a Hubbard U are all but untested against measurement, and in our tests of r²SCAN+rVV10 on others its exfoliation energies lay within the wide scatter of measurements for three crystals and 35% under the one measurement for a fourth, the gaps of 11 monolayers were on average a fifth narrower than tunnelling spectra give on a substrate (which itself narrows them), and the ionisation energies of three dichalcogenides were within 0.15 eV of the usual values on a substrate, so that with the narrow gaps their affinities came out 0.4 to 0.6 eV too large, while wide-gap BN's ionisation energy was 1.5 eV too small. Those tests were all without HSE06."}, "notes": ["The gap is called direct or indirect in the zone of the layer's magnetic cell.", "Here k is in the reciprocal vectors of the layer's cell.", "The layer's other figures leave out spin–orbit coupling.", "The free layer keeps the order of spins that it has within the crystal, and no other was tried.", "The shortest contact between the crystal's layers is Se–Se.", "The layer was relaxed with about 14 Å of vacuum between its images, keeping its symmetry, and wasn't tested for distortions or unstable vibrations. Its cell is converged to about 0.3% by its stress, with any steps made between relaxations in fixed cells.", "The space group and the ground state are the bulk crystal's, as are the sizes of the errors in the later notes, though their warnings about the method hold for the layer too.", "The remaining notes are on the crystal's structure and ground state.", "r²SCAN+rVV10 can give a metal moments that are too large, or that the real one lacks, and can choose the wrong order."], "caution": "Some of these results are doubtful; see the notes after them.", "structure": {"free_layer": {"layer_group_in_its_standard_setting": "p2/m11", "cell": {"a": 3.615, "b": 12.442, "gamma": 90.0}, "columns": ["element", "x", "y", "height_Å", "moment_within_its_sphere_μB"], "atoms": [["Mn", 0.0, 0.0, 0.0, -3.24], ["Mn", 0.0, 0.5, 0.0, 3.24], ["Pt", 0.5, 0.25, 0.0, 0.0], ["Pt", 0.5, 0.75, 0.0, 0.0], ["Se", 0.5, 0.0815, -1.38, 0.13], ["Se", 0.5, 0.5815, -1.38, -0.13], ["Se", 0.0, 0.3341, -1.375, -0.09], ["Se", 0.0, 0.8341, -1.375, 0.09], ["Se", 0.0, 0.1659, 1.375, 0.09], ["Se", 0.0, 0.6659, 1.375, -0.09], ["Se", 0.5, 0.4185, 1.38, -0.13], ["Se", 0.5, 0.9185, 1.38, 0.13]], "relaxed_in": "r²SCAN+rVV10"}, "bulk_crystal": {"cell": {"a": 5.647, "b": 3.643, "c": 6.276, "beta": 90.01}, "sites": [["Mn", "1a", 0, 0, 0], ["Pt", "1f", 0, 0.5, 0.5], ["Se", "2m", 0.2408, 0, 0.6683], ["Se", "2n", 0.2417, 0.5, 0.1632]], "relaxed_in": "r²SCAN+rVV10", "starting_structure": "a calculated one from the Alexandria database"}}, "values": {"exfoliation_energy_meV_per_Å2": 20.3, "exfoliation_energy_meV_per_atom": 77, "layer_band_gap_eV": 0.73, "layer_gap_is_direct": false, "layer_least_direct_gap_eV": 0.85, "layer_valence_top_at": "Γ", "layer_conduction_bottom_at": "a point near k = (0.23, 0.48)", "layer_band_gap_hse06_eV": 0.85, "layer_band_gap_with_spin_orbit_eV": 0.57, "layer_ionisation_energy_eV": 5.59, "layer_electron_affinity_eV": 4.86, "layer_magnetic_order": "antiferromagnetic", "layer_thickness_between_outermost_nuclei_Å": 2.76, "layer_strain_when_freed_percent": {"least": -0.9, "greatest": -0.8}, "layer_spacing_in_the_crystal_Å": 5.65, "shortest_contact_between_layers_Å": 3.56}, "ground_state": {"method": "r²SCAN+rVV10", "program": "dft", "energy_above_hull_meV_per_atom": 27, "magnetic_order": "antiferromagnetic"}, "notes_on_the_results": {"notes": ["Where the edges lie is less sure than the gap, since other valleys may come close.", "In HSE06, by the DFT code, at the same positions and without spin–orbit coupling, the layer's gap is 0.85 eV. The crystal's gap in HSE06 is zero.", "In the DFT code's r²SCAN+rVV10, the layer's gap is 0.57 eV with spin–orbit coupling and 0.73 eV without. The run with the coupling was started with the spins along the layer's normal.", "The cell given is the layer's magnetic one, with 2 times the area of its chemical cell.", "r²SCAN can give a metal moments that the real one lacks, so the layer's may be false, and so may the gap that it has with them.", "The remaining notes are on the crystal's structure and ground state.", "The ground state's bands, in r²SCAN+rVV10, touch or overlap only slightly, and that functional can close a real gap."]}, "run_times": {"this_property": ["r²SCAN+rVV10 single point, 11 runs (12 atoms, spin-polarised): from 15 s (27 k-points, cell with vacuum) to 2.2 min (900 k-points) on 16 vCPUs (AMD EPYC), summing to 12 min.", "r²SCAN+rVV10 relaxation in a fixed cell, 4 runs (12 atoms, 75 k-points, spin-polarised, cell with vacuum): from 30 s (4 steps) to 43 s (5 steps) on 16 vCPUs (AMD EPYC), summing to 2.5 min.", "r²SCAN+rVV10 single point with band energies, 7 runs (12 atoms, spin-polarised, cell with vacuum): from 19 s (27 k-points, bands at 15 k-points) to 49 s (27 k-points, bands at 77 k-points) on 16 vCPUs (AMD EPYC), summing to 3.6 min.", "HSE06 single point with band energies, 2 runs (12 atoms, 10 k-points, bands at 5 k-points, spin-polarised, cell with vacuum): 62 to 67 s each on 32 vCPUs (AMD EPYC).", "HSE06 single point with band energies, 2 runs (12 atoms, 70 k-points, bands at 5 k-points, spin-polarised): 99 s to 2.0 min each on 16 vCPUs (AMD EPYC).", "PBEsol+U single point, 12 runs (12 atoms, spin-polarised): from 9 s (12 k-points) to 17 s (4 k-points, cell with vacuum) on 4 vCPUs (AMD EPYC), summing to 2.6 min.", "PBEsol+U search for the lowest filling of the orbitals, 2 runs (12 atoms, spin-polarised, light settings): 10 s (4 k-points, cell with vacuum) and 27 s (12 k-points) on 4 vCPUs (AMD EPYC).", "r²SCAN+rVV10+SOC single point with band energies, 2 runs (12 atoms, 20 k-points, cell with vacuum): 39 s (with a search for the band edges over many further k-points) and 61 s (bands at 13 k-points) on 16 vCPUs (AMD EPYC).", "Together these used 7.6 vCPU-hours."]}}